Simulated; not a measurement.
{"material": "amorphous SiO₂/largely crystalline HfO₂ with an oxide layer of 75% P and 25% Zr", "family": "dipole layers between amorphous silica and largely crystalline hafnia", "design": {"dopant": "Zr", "codopant": "P", "share": 75}, "added_cations_1e14_per_cm2": {"P": 5.44, "Zr": 1.81}, "method": "Learned potentials made this structure. NEP89 quenched the two films, and PET-MAD relaxed them, and then, with every mass set to 25 u, melted the middle of the stack at 5000 K, held it at 3200 K for 4.5 ps, cooled it to 1400 K in 9 ps and then to 100 K, and relaxed it. r²SCAN at 500 eV (PAW, Γ point, dipole correction) then relaxed it for up to 12 steps, towards 0.12 eV/Å. Atoms tagged 0 stayed where the potentials put them, and those tagged 2 moved as one body. The undoped stacks' and crystalline oxides' values were calculated beforehand in the DFT code, with the same PAW files. A threshold shift is the vacuum step of a blank, which is the same stack with a layer of HfO₂, less this stack's. In trials with P alone, no chain of bonds joined the silica to the hafnia in 3 of 16 cells. The shift of such a cell is that of two separate faces with the oxide between them, and not of a bonded gate stack.", "check_against_measurements": "This method missed its check: for six elements, differences between mean shifts were 0.32 V off, where 0.25 was allowed and predicting no change gives 0.44. That supports a large change's direction, and not its size. The other quantities are unchecked. No measured shift was compared for P. No measured shift was compared for Zr.", "limits": "There is no silicon channel, gate metal or fixed charge, and the layer was put at the interface by hand. The potentials have no explicit long-range electrostatics. PET-MAD's energies favour large dipoles more than r²SCAN's do, so it probably exaggerates differences between layers. The slab's free faces can set its gap. The melt's height is fixed by an assumed volume for each oxide, which the added thickness mostly repeats.", "note": "This is one small glass. Its step scatters from glass to glass by 0.6 to 1.2 V, depending on the layer, so only the mean of many is a prediction. A state's shares are as the DFT code divides it among the atoms, and another division would give other shares.", "zero_of_the_shifts": "The blank only adds HfO₂ to HfO₂, which should shift nothing, yet its vacuum step lies 0.26 ± 0.05 V from that of the stack with no layer, for an unknown cause. So the zero of these shifts is unsure by about that much, and those from the blank were mostly more negative than the measured ones.", "threshold_shift_of_all_cells_V": {"mean": -0.471, "standard_error": 0.108, "cells": 128, "mean_from_the_stack_with_no_layer": -0.206}, "r2SCAN": {"vacuum_step_hafnia_less_silica_eV": 0.321, "slab_gap_eV": 3.495, "highest_filled_state_shares": {"O": 0.92, "Si": 0.0, "Hf": 0.08, "P": 0.0, "Zr": 0.0}, "lowest_empty_state_shares": {"O": 0.69, "Si": 0.28, "Hf": 0.01, "P": 0.02, "Zr": 0.0}, "threshold_shift_V": -1.118, "largest_force_left_eV_per_angstrom": 0.182, "dopants": {"P": {"effective_coordination_number": 3.95, "oxygen_bond_angstrom": 1.539, "share_of_its_oxygens_on_Si": 0.25, "share_of_its_oxygens_on_Hf": 0.58}, "Zr": {"effective_coordination_number": 4.68, "oxygen_bond_angstrom": 2.034, "share_of_its_oxygens_on_Si": 0.2, "share_of_its_oxygens_on_Hf": 0.5}}, "Si_O_Si_bridges": 44, "oxygens_on_one_Si": 8, "O_O_bonds": 0}, "structure_from_the_learned_potentials": {"cell_angstrom": [10.5, 10.5, 30.0], "elements": "O Si O O Si O O O Si O O O Si Si O O Si O O Si Si Si O O O O O O O Si Si O O Si O Si Si O Si O O O O O O O Si O O Si O Si O Si O Si O O O Si O O O Si O O Si Si O O O O O O Hf O O Hf O Hf O Hf O O Hf O O O O O O Hf O O Hf Hf O O Hf O Hf O O O O O O Hf Hf Hf O Hf O Hf Hf O Hf O O O O Hf O O O Hf Hf O O Hf O O O Hf O O Hf O O O Hf O O O O O O O O O O O O O P O Zr P P Zr P O O O O O P O O O P", "tags": "111010011110011110000000011011011100110100001000111110100110100100001011222122221211212122112121111122112111112221121122112212211222121112221221111111111111111111111111111", "positions_angstrom": [[8.218, 7.92, 12.744], [9.334, 9.074, 12.337], [5.918, 6.103, 9.147], [5.727, 4.44, 7.331], [1.594, 8.376, 11.493], [9.86, 3.636, 5.931], [4.069, 10.345, 7.67], [9.062, 9.439, 10.708], [1.651, 2.795, 13.172], [7.044, 3.915, 9.73], [5.301, 3.575, 11.751], [3.89, 1.062, 5.327], [5.192, 7.603, 6.115], [5.741, 2.056, 11.145], [0.886, 5.022, 10.118], [3.191, 5.815, 9.179], [1.616, 6.204, 9.292], [2.062, 2.992, 5.68], [9.553, 6.292, 6.089], [6.739, 4.906, 8.489], [4.602, 10.347, 6.125], [10.162, 10.208, 6.557], [0.714, 2.523, 7.868], [4.682, 3.587, 5.243], [3.867, 2.398, 7.586], [9.489, 10.209, 13.449], [2.392, 2.004, 11.97], [0.279, 1.008, 5.76], [8.832, 2.142, 9.031], [8.435, 8.567, 9.444], [3.622, 2.554, 5.966], [1.445, 7.635, 10.056], [7.339, 1.96, 11.306], [4.31, 7.537, 11.82], [6.201, 0.14, 6.292], [4.479, 6.776, 8.959], [8.131, 6.662, 11.728], [0.516, 1.379, 10.313], [4.22, 1.172, 8.612], [2.987, 1.018, 9.619], [7.399, 4.626, 5.355], [4.439, 8.884, 5.417], [8.222, 4.952, 7.802], [5.248, 6.187, 5.321], [5.414, 1.684, 9.594], [1.017, 6.368, 7.797], [5.783, 4.693, 5.738], [9.318, 7.638, 8.425], [7.721, 7.343, 10.309], [10.471, 4.669, 11.406], [2.012, 9.925, 11.369], [1.98, 0.939, 10.838], [0.727, 1.814, 14.016], [8.778, 4.847, 6.256], [5.037, 0.807, 11.971], [7.301, 9.563, 6.795], [8.658, 9.953, 6.016], [0.9, 4.123, 12.605], [2.789, 7.622, 12.305], [10.303, 7.266, 7.181], [5.157, 8.793, 12.455], [10.142, 0.188, 8.111], [4.367, 7.405, 7.486], [8.182, 2.903, 10.276], [7.586, 9.566, 8.398], [0.325, 8.695, 6.527], [10.347, 1.604, 8.879], [0.586, 2.57, 6.252], [9.382, 3.534, 11.105], [6.732, 8.081, 6.392], [0.262, 8.286, 12.35], [4.452, 7.8, 10.235], [8.744, 9.47, 22.742], [5.245, 6.747, 22.942], [1.746, 8.221, 24.327], [1.535, 7.639, 20.149], [3.487, 1.825, 24.751], [10.492, 0.385, 23.221], [5.238, 4.218, 22.745], [10.492, 5.634, 23.228], [9.125, 3.478, 18.663], [5.247, 8.22, 24.332], [9.988, 2.341, 16.451], [0.027, 5.508, 20.963], [6.993, 0.383, 23.228], [3.47, 0.089, 21.106], [6.991, 1.823, 24.756], [4.851, 3.364, 18.413], [10.495, 9.516, 24.694], [1.743, 6.746, 22.94], [10.281, 8.791, 18.415], [6.824, 6.853, 19.73], [1.742, 1.497, 22.935], [10.234, 5.731, 17.397], [8.739, 2.97, 24.332], [1.728, 9.594, 20.674], [6.217, 8.62, 18.652], [6.781, 2.789, 20.389], [8.141, 2.376, 17.191], [1.684, 5.254, 18.941], [1.739, 2.969, 24.329], [6.998, 9.516, 24.705], [5.137, 5.818, 19.187], [2.928, 3.304, 14.093], [3.494, 7.077, 24.751], [7.668, 1.128, 18.716], [3.494, 2.829, 20.485], [5.058, 4.239, 20.512], [0.366, 3.922, 17.596], [0.041, 6.766, 19.038], [10.491, 1.822, 24.752], [3.493, 5.634, 23.226], [8.744, 6.747, 22.94], [6.29, 0.045, 15.583], [1.67, 3.941, 20.635], [8.742, 1.5, 22.939], [3.197, 6.794, 19.043], [3.934, 8.248, 20.071], [3.497, 9.519, 24.703], [10.496, 7.074, 24.756], [0.207, 0.094, 21.123], [8.936, 4.235, 20.597], [5.25, 9.468, 22.746], [5.243, 1.496, 22.942], [3.408, 5.393, 21.008], [8.746, 8.22, 24.329], [6.992, 5.632, 23.23], [8.655, 6.221, 19.481], [0.774, 9.851, 16.325], [3.492, 0.383, 23.225], [6.982, 4.265, 24.706], [1.749, 9.468, 22.742], [1.683, 2.738, 18.722], [5.239, 2.971, 24.331], [6.896, 5.23, 21.055], [10.456, 3.024, 20.9], [3.471, 1.91, 18.661], [8.733, 4.22, 22.748], [6.996, 7.073, 24.757], [1.739, 4.218, 22.746], [5.275, 9.496, 20.675], [10.484, 4.265, 24.702], [3.488, 4.268, 24.703], [6.168, 1.958, 16.237], [3.347, 2.494, 16.458], [7.103, 5.418, 12.125], [6.662, 8.096, 21.12], [4.516, 10.444, 14.3], [4.768, 6.018, 12.303], [6.784, 10.354, 13.538], [9.581, 5.966, 11.742], [8.245, 0.549, 15.924], [7.307, 4.19, 16.854], [7.004, 0.343, 21.016], [5.39, 8.641, 17.319], [1.403, 4.089, 15.859], [5.484, 3.802, 16.487], [6.727, 1.343, 19.888], [5.746, 4.824, 12.643], [10.134, 0.598, 15.152], [5.348, 10.222, 13.056], [5.299, 0.88, 19.447], [1.839, 7.825, 17.584], [3.789, 4.848, 15.879], [4.376, 7.523, 17.357], [5.807, 4.432, 14.066], [1.094, 9.179, 17.686], [6.396, 8.556, 16.14], [4.852, 10.085, 17.116], [1.935, 10.188, 18.548], [2.827, 3.692, 15.607]]}, "structure_after_r2SCAN": {"cell_angstrom": [10.5, 10.5, 30.0], "elements": "O Si O O Si O O O Si O O O Si Si O O Si O O Si Si Si O O O O O O O Si Si O O Si O Si Si O Si O O O O O O O Si O O Si O Si O Si O Si O O O Si O O O Si O O Si Si O O O O O O Hf O O Hf O Hf O Hf O O Hf O O O O O O Hf O O Hf Hf O O Hf O Hf O O O O O O Hf Hf Hf O Hf O Hf Hf O Hf O O O O Hf O O O Hf Hf O O Hf O O O Hf O O Hf O O O Hf O O O O O O O O O O O O O P O Zr P P Zr P O O O O O P O O O P", "tags": "111010011110011110000000011011011100110100001000111110100110100100001011222122221211212122112121111122112111112221121122112212211222121112221221111111111111111111111111111", "positions_angstrom": [[8.199, 7.954, 12.707], [9.301, 9.123, 12.318], [5.911, 6.094, 9.144], [5.727, 4.44, 7.331], [1.568, 8.41, 11.507], [9.86, 3.636, 5.931], [4.069, 10.345, 7.67], [9.079, 9.448, 10.675], [1.588, 2.893, 13.113], [7.041, 3.9, 9.699], [5.273, 3.638, 11.632], [3.89, 1.062, 5.327], [5.192, 7.603, 6.115], [5.71, 2.105, 11.1], [0.842, 5.003, 10.032], [3.182, 5.83, 9.187], [1.604, 6.217, 9.298], [2.062, 2.992, 5.68], [9.553, 6.292, 6.089], [6.739, 4.906, 8.489], [4.602, 10.347, 6.125], [10.162, 10.208, 6.557], [0.714, 2.523, 7.868], [4.682, 3.587, 5.243], [3.867, 2.398, 7.586], [9.345, 10.331, 13.344], [2.349, 2.055, 11.95], [0.279, 1.008, 5.76], [8.833, 2.138, 9.032], [8.436, 8.58, 9.434], [3.622, 2.554, 5.966], [1.395, 7.629, 10.084], [7.305, 1.973, 11.295], [4.296, 7.602, 11.788], [6.201, 0.14, 6.292], [4.479, 6.776, 8.959], [8.101, 6.708, 11.68], [0.507, 1.378, 10.307], [4.22, 1.172, 8.612], [2.985, 1.047, 9.614], [7.399, 4.626, 5.355], [4.439, 8.884, 5.417], [8.222, 4.952, 7.802], [5.248, 6.187, 5.321], [5.438, 1.694, 9.539], [1.017, 6.368, 7.797], [5.783, 4.693, 5.738], [9.318, 7.638, 8.425], [7.661, 7.399, 10.273], [10.426, 4.719, 11.334], [2.022, 9.946, 11.346], [1.977, 0.964, 10.838], [0.609, 1.954, 13.936], [8.778, 4.847, 6.256], [4.957, 0.865, 11.878], [7.301, 9.563, 6.795], [8.658, 9.953, 6.016], [0.871, 4.228, 12.524], [2.776, 7.652, 12.281], [10.303, 7.266, 7.181], [5.103, 8.885, 12.425], [10.142, 0.188, 8.111], [4.367, 7.405, 7.486], [8.168, 2.897, 10.275], [7.586, 9.566, 8.398], [0.325, 8.695, 6.527], [10.347, 1.604, 8.879], [0.586, 2.57, 6.252], [9.347, 3.561, 11.099], [6.732, 8.081, 6.392], [0.247, 8.371, 12.385], [4.443, 7.847, 10.192], [8.366, 9.825, 22.606], [4.866, 7.102, 22.806], [1.367, 8.576, 24.191], [1.097, 7.883, 19.992], [3.108, 2.18, 24.615], [10.113, 0.74, 23.085], [4.86, 4.573, 22.609], [10.113, 5.989, 23.092], [8.98, 3.674, 18.551], [4.868, 8.575, 24.196], [9.707, 2.642, 16.238], [-0.362, 5.777, 20.767], [6.614, 0.738, 23.092], [3.001, 0.52, 20.758], [6.612, 2.178, 24.62], [4.375, 3.467, 18.657], [10.116, 9.871, 24.558], [1.364, 7.102, 22.804], [9.845, 8.996, 18.21], [6.472, 7.077, 19.55], [1.363, 1.852, 22.799], [9.943, 5.877, 17.183], [8.36, 3.325, 24.196], [1.278, 9.822, 20.555], [5.807, 8.902, 18.584], [6.554, 3.054, 20.297], [7.888, 2.655, 17.118], [1.36, 5.507, 18.788], [1.361, 3.324, 24.193], [6.62, 9.872, 24.569], [4.783, 6.029, 18.979], [2.843, 3.477, 13.994], [3.116, 7.432, 24.615], [7.426, 1.383, 18.635], [3.073, 3.154, 20.744], [4.677, 4.539, 20.453], [0.188, 4.118, 17.414], [-0.339, 6.968, 18.804], [10.113, 2.177, 24.616], [3.114, 5.989, 23.09], [8.365, 7.102, 22.804], [5.989, 0.359, 15.578], [1.239, 4.261, 20.549], [8.363, 1.855, 22.803], [2.816, 7.078, 18.995], [3.524, 8.532, 20.089], [3.118, 9.874, 24.567], [10.118, 7.429, 24.62], [-0.194, 0.383, 20.967], [8.563, 4.451, 20.45], [4.872, 9.822, 22.61], [4.864, 1.851, 22.806], [3.053, 5.758, 20.851], [8.367, 8.576, 24.193], [6.613, 5.987, 23.094], [8.271, 6.43, 19.236], [0.43, 10.092, 16.203], [3.113, 0.738, 23.089], [6.604, 4.62, 24.57], [1.37, 9.823, 22.606], [1.362, 2.96, 18.775], [4.86, 3.326, 24.195], [6.512, 5.53, 20.915], [10.067, 3.299, 20.905], [3.033, 1.957, 19.16], [8.355, 4.574, 22.612], [6.618, 7.428, 24.621], [1.361, 4.573, 22.61], [4.989, 9.714, 20.545], [10.106, 4.62, 24.566], [3.109, 4.623, 24.567], [5.888, 2.221, 16.308], [3.165, 2.789, 16.395], [7.098, 5.451, 12.027], [6.329, 8.331, 20.962], [4.301, 10.58, 14.188], [4.776, 6.082, 12.2], [6.621, 10.532, 13.562], [9.564, 6.044, 11.612], [7.967, 0.812, 15.831], [6.914, 4.414, 17.098], [6.74, 0.597, 20.936], [4.988, 8.95, 17.243], [1.272, 4.356, 15.688], [5.058, 4.001, 16.842], [6.49, 1.596, 19.808], [5.73, 4.874, 12.56], [9.853, 0.85, 15.038], [5.223, 10.326, 13.022], [5.061, 1.122, 19.396], [1.423, 8.038, 17.448], [3.685, 5.082, 15.736], [3.956, 7.861, 17.31], [5.791, 4.475, 13.962], [0.693, 9.394, 17.562], [6.031, 8.845, 16.102], [4.484, 10.394, 17.056], [1.507, 10.387, 18.454], [2.699, 3.926, 15.484]]}, "run_times": ["melt and quench of 2 cells with the learned potential PET-MAD, 64 runs (171 atoms): 2,041 to 5,690 s each on 4 vCPUs (AMD EPYC, Intel Xeon).", "r²SCAN relaxation, 128 runs (171 atoms): 149 to 889 s each on 16 vCPUs (AMD EPYC, Intel Xeon).", "HSE06 single point, 4 runs (171 atoms): 454 to 640 s each on 16 vCPUs (AMD EPYC, Intel Xeon)."]}